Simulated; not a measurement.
{"formula": "AgF", "space_group": "Fm-3m", "property": "relaxed structure and ground state", "method": {"name": "rev-vdW-DF2", "program": "VASP 6.6.1", "in_general": "The crystal is relaxed with density functional theory in VASP, a plane-wave PAW code, using rev-vdW-DF2, a nonlocal van der Waals functional, with spin. DFT starts from a learned potential's guess (PET-MAD or PET-OMat) where that lies near the starting structure, and from the starting structure too where the guess goes far. A few collinear magnetic orders are tried wherever a moment survives, and the relaxation keeps the starting symmetry unless such an order lowers it. All this is at 0 K, for perfectly ordered crystals, without zero-point energy, spin–orbit coupling or a Hubbard U. VASP gives the energies, forces and stresses, and our own optimiser moves the atoms and the cell, with the stress corrected for the finite cutoff."}, "structure": {"cell": {"a": 4.953}, "sites": [["Ag", "4a", 0, 0, 0], ["F", "4b", 0.5, 0.5, 0.5]], "relaxed_in": "rev-vdW-DF2", "starting_structure": "a measured one from the Crystallography Open Database", "before_relaxation": {"space_group": "Fm-3m", "cell": {"a": 4.92}, "sites": [["Ag", "4a", 0, 0, 0], ["F", "4b", 0.5, 0.5, 0.5]]}}, "values": {"volume_Å3_per_atom": 15.19, "density_g_per_cm3": 6.93, "formation_energy_eV_per_atom": -0.967, "band_gap_eV": 0.0, "magnetic_order": "none"}, "measured": ["Measured at an unlisted temperature: a = 4.920 Å (Wyckoff, Crystal Structures, volume 1, 1963; COD 9008598). The relaxed volume is 2.0% larger."], "notes_on_the_results": {"notes": ["Relaxed AgF: space group Fm-3m, 2 atoms in the primitive cell, 15.19 Å³ per atom, 6.93 g/cm³", "Neighbours: Ag has 6 F at 2.48 Å [AgF₆ octahedron]. F has 6 Ag at 2.48 Å. The shortest Ag–Ag distance is 3.50 Å.", "Formation energy: −0.967 eV per atom, from fcc Ag (space group Fm-3m) and F₂ molecules.", "Magnetism: no moments. No lower state came from starting with parallel or opposed spins.", "Band gap (rev-vdW-DF2): none, as the valence and conduction bands overlap, by at least 0.48 eV. The density of states at the Fermi level, averaged over about 0.1 eV, is 0.23 per eV per atom."]}, "run_times": {"this_calculation": ["VASP, rev-vdW-DF2 single point, 6 runs (light settings): from 10 s (2 atoms, 432 k-points) to 5.6 min (2 atoms, 432 k-points, spin-polarised) on 16 vCPUs, summing to 7.4 min.", "The learned potential PET-OMat, finite-difference Hessian to precondition DFT's relaxation, 2 runs (2 atoms): 8 to 11 s each on 4 vCPUs (AMD EPYC).", "VASP, rev-vdW-DF2 relaxation, 2 runs (2 atoms, 3 steps): 34 s (12×12×12 k-mesh) and 74 s (15×15×15 k-mesh) on 16 vCPUs.", "VASP, rev-vdW-DF2 single point with band energies (2 atoms, 11×11×11 k-mesh, bands at 520 k-points): 44 s on 16 vCPUs (AMD EPYC).", "Together these used 2.7 vCPU-hours."]}}